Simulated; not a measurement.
{"formula": "Ca4CuP3", "space_group": "P6_3/mmc", "property": "effective masses", "method": {"name": "r²SCAN without spin–orbit coupling or phonons, as the bare bands' conductivity masses, averaged over each edge's carriers at 300 K", "program": "The DFT code and BoltzTraP2 26.3.1", "known_error": "In our tests against HSE06 with spin–orbit coupling, r²SCAN's mean masses were 8% off for the electrons of 12 semiconductors and 13% off for the holes of nine, which were mostly too light."}, "notes": ["A carrier's mass is the harmonic mean over directions.", "The distance to the next band is the least at one k-point, among the states within 0.1 eV of the edge.", "Spin–orbit coupling splits a degenerate valence top, and can make the holes' density-of-states mass lighter.", "Values are capped at 50 mₑ. A heavier mass is only rough, and the interpolation's noise can make it far too light."], "caution": "Some of these results are doubtful; see the notes after them.", "structure": {"cell": {"a": 4.349, "c": 22.825}, "sites": [["Ca", "4e", 0, 0, 0.1684], ["Ca", "4f", "1/3", "2/3", 0.5496], ["Cu", "2c", "1/3", "2/3", 0.25], ["P", "2d", "1/3", "2/3", 0.75], ["P", "4f", "1/3", "2/3", 0.0924]], "relaxed_in": "r²SCAN", "starting_structure": "a calculated one from the Open Quantum Materials Database"}, "values": {"electron_mass_mₑ": 1.9, "electron_masses_by_direction_mₑ": {"in the ab plane": 1.8, "along c": 2.0}, "electron_density_of_states_mass_mₑ": 5.0, "effective_density_of_conduction_states_at_300_K_per_cm3": 2.8e+20, "conduction_bottom_at": "M", "distance_to_the_next_conduction_band_eV": 0.0, "hole_mass_mₑ": 0.48, "hole_masses_by_direction_mₑ": {"in the ab plane": 0.32, "along c": "over 50"}, "hole_density_of_states_mass_mₑ": 1.5, "effective_density_of_valence_states_at_300_K_per_cm3": 4.5e+19, "valence_top_at": "Γ", "distance_to_the_next_valence_band_eV": 0.0}, "ground_state": {"method": "r²SCAN", "program": "dft", "energy_above_hull_meV_per_atom": 105, "magnetic_order": "none"}, "notes_on_the_results": {"notes": ["Holes, whose edge lies at Γ: 0.32 mₑ in the ab plane and 51 along c, with a harmonic mean of 0.48. Their density-of-states mass, with all bands and valleys, is 1.48 mₑ. Two bands meet at the edge, to within 5 meV.", "A check of the slopes at some points suggests that the interpolation makes the electrons about 8% too light.", "The remaining notes are on the crystal's structure and ground state.", "At its size, the gap in r²SCAN is typically 20 to 40% too narrow, by our tests, and can be under half the real one."]}, "run_times": {"this_property": ["r²SCAN single point with band energies, 6 runs (16 atoms, 98 k-points): from 7 s (bands at 28 k-points) to 29 s (bands at 320 k-points) on 16 vCPUs (AMD EPYC), summing to 1.7 min.", "BoltzTraP2, band interpolation and Boltzmann transport (16 atoms, 8 bands, 411 irreducible k-points): 22 s on 4 vCPUs (AMD EPYC).", "Together these used 28 vCPU-minutes."]}}